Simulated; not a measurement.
{"property": "capture of carriers at a defect's level", "host": "β-Si₃N₄", "formula": "Si3N4", "space_group": "P6_3/m", "defect": "P on a site of Si next to a vacancy of N", "symbol": "P_Si–v_N", "level": "(-1/-2)", "lies_on": "site 2 of N's 2 kinds (3 Si at a mean 1.74 Å in the crystal)", "series": ["Capture at the levels of P_Si–v_N in β-Si₃N₄", "Capture at the (-1/-2) level of P_Si in β-Si₃N₄, alone and with a neighbouring defect", "Capture at the (-1/-2) level of v_N in β-Si₃N₄, alone and with a neighbouring defect"], "method": "Every value is calculated by DFT, and not measured, in our plane-wave PAW DFT code. Each is under its method's name: the screened hybrid HSE06; DD-r²SCAN, which is r²SCAN with a share of 1/ε∞ = 0.248 of unscreened exact exchange; the middle-range hybrid HISS; or plain r²SCAN, whose gap is too narrow. The cell has 168 sites, on r²SCAN's lattice, with one mean-value k-point and smooth cutoffs centred on 480 eV (HSE06 and HISS) and 510 eV (DD-r²SCAN and r²SCAN). Each charge's start came from a search of many sites, shapes and spins in r²SCAN and HSE06, on an earlier build. HSE06 relaxed those starts. To find two states that a downhill path joins, one charge's structure is then given the other charge and relaxed. Each method relaxed both states at those spins, and followed each along the line through the minima, with closed shells kept unpolarised. Lower electronic states were searched for at both minima's structures, and not at the other points. The points take a looser SCF tolerance than the default, which moved a test's energy by under 0.2 meV. Where the carrier leaves its orbital on the defect, the difference of the two curves is extended as a straight line. Levels have Kumagai and Oba's correction (Phys. Rev. B 89, 195205), and count from that method's own band edges. The ions beyond the cell are added, as a second vibration that a point charge displaces, to the relaxation energies, Huang–Rhys factors, light, barriers and cross-sections. Cross-sections follow Alkauskas, Yan and Van de Walle (Phys. Rev. B 90, 075202), on each method's anharmonic curves. All take HSE06's electron–phonon coupling with the bands within 26 meV of the edge, uncorrected for the cell's charge, and a point charge's Sommerfeld factor at HSE06's harmonic mean mass. That analysis is by our own code. There is no spin–orbit coupling, dispersion term, vibrational entropy or narrowing of the gap by vibrations.", "lab_check": {"result": "This kind missed most of the marks that were set before it was compared with measurements. Only its levels passed. The figures are HSE06's, mostly for Si, Ge and GaN, and no gate oxide or silicon nitride was checked.", "levels": "Passed in HSE06 and DD-r²SCAN, and missed in the other two. 55 of 57 were found, and missed by 0.13 eV on average (10% of the gap), and by up to 0.67. DD-r²SCAN's missed by 0.13, HISS's by 0.18 and r²SCAN's by 0.28. Differences within a host missed by 0.14 eV, which is 90% of their mean size, though those over 0.2 eV had the right sign in 93% of pairs. The only three in oxides (Ga₂O₃ and ZnO) were all about 0.4 eV too shallow (34 to 71% of their depth). HSE06's gaps of GaN and AlN are 8% too narrow, and the other hybrids' 5 to 16% too wide. Oxides' gaps may be further off.", "relaxation_energies": "Missed. 20 were too large by 0.17 eV on average (53% of the measured mean), as an offset and not a factor, and the other hybrids' were larger still. In GaN about 0.07 eV of that comes from how the measured ones are defined. Changes within a host were good to 28%, and those over 0.1 eV had the right sign in 96% of pairs. Ten phonon energies were 37% too low, largely as they leave out the ions beyond the cell.", "light": "Missed. All 16 energies were too low, by 0.45 eV on average (17%; DD-r²SCAN's missed by 12% and HISS's by 11%) and by up to 1.3 in ZnO, though changes over 0.2 eV within a host all had the right sign. Ten widths in GaN were within 11% on average, but their order was unreliable.", "cross_sections": "Missed badly. 30 of 44 got a value. The 16 that release under three times their relaxation energy were off by a median factor of 10, and by up to 10⁵. The other 14 were off by a median factor of about 6,000, and by up to 10¹⁰ or more, nearly all too low, as were all 7 at attractive centres.", "barriers": "Missed. The cross-sections' own had a value for only 11, which missed by 0.02 eV on average, or as much as their size. Of the 16 classical barriers on the curves, 8 were under 0.1 eV, and the rest were 0.12 to 2.3 eV. So a high barrier or a small cross-section here doesn't show that the real capture is slow."}, "known_error": "A random sample, of 69 levels of 25 defects, was repeated in HSE06 in a cell about twice as large, at one k-point. In gaps over 2 eV the levels moved by 0.3% of the gap on average, the relaxation energies by 1.5% of their mean and the barriers by 5% of theirs. In narrower gaps those were 1.3%, 7% and 27%, the last mostly in a few cases. Cross-sections typically moved under twofold, but at worst by over 10⁵ (in Ge). By the later, fuller set of those repeats, about one in nine distances between the minima, and one in seven Huang–Rhys factors, moved by 10% or more. Searching 26 crossings in all coordinates changed their barriers by about 20% of their mean, and lowered 5 by over 0.1 eV. In a small cell, VASP's HSE06 repeated 172 sums of the two relaxation energies to 0.3% of their mean in the wider gaps, and to 0.5% in the narrower. In one more it ended in another electronic state, and was 55% higher. A barrier that rests on an extended curve is rough. Searching 61 defects again, with three times the random moves, found a lower state at 7 of their 183 stable charges (4%).", "definitions": "Q is the mass-weighted distance along the straight line from the higher charge's minimum (x = 0) to the lower's (x = 1). A charge's relaxation energy is its energy at the other's structure above its own minimum. Its phonon energy is from the cell's curvature along Q about that minimum, and its Huang–Rhys factor counts the phonons in its relaxation. A barrier on the curves is the least classical energy at which the two states meet, with the carrier at its band's edge. Tunnelling or a crossing off the line can make a real activation energy far lower, and a repulsive centre's field adds to it. Marcus's is (released − λ)²/4λ, for the mean relaxation energy λ, where the two are within twofold. A capture is inverted if it releases more than the final charge's relaxation energy. Light's energies are vertical ones, between the level and that band's edge. They're given where they lie in the gap and both charges keep the carrier on the defect, and don't show that it glows. A width is at half height, for a Gaussian. It takes one vibration along the line for all those in the cell, and so is narrower than they would give wherever soft and stiff ones both take part. A cross-section is for direct capture by many phonons alone, into one final structure, and is the coefficient over √(3kT/m), with the density-of-states mass. It leaves out capture through excited or hydrogen-like states, other vibrations, Auger capture and light, so a real one can be far larger. The carrier is taken to be in its band, though many oxides trap holes by themselves. A host's atom between the sites, with an empty site beside it, has sometimes just swung aside by about 1 Å, with its bonds whole. A small v is a vacancy.", "notes_with_values_in_HSE06_unless_they_name_another_method": ["Some of these results are doubtful; see the notes after them."], "band_gap_eV": {"HSE06": 5.77, "DD-r²SCAN": 6.95, "HISS": 6.62, "r²SCAN": 4.99}, "level_above_valence_band_eV": {"HSE06": 4.24, "DD-r²SCAN": 4.86, "HISS": 4.8, "r²SCAN": 3.63}, "distance_between_the_minima_u½Å": {"HSE06": 2.7, "DD-r²SCAN": 2.87, "HISS": 2.96, "r²SCAN": 2.65}, "longest_move_of_an_atom_Å": {"HSE06": 0.36, "DD-r²SCAN": 0.38, "HISS": 0.39, "r²SCAN": 0.35}, "part_of_each_relaxation_energy_from_ions_beyond_the_cell_eV": 0.21, "states": [{"charge": -1, "net_spin_μB": 1, "structure_in_HSE06": "One P lies on a 4-fold site of Si, with 3 N at 1.74 to 1.78 Å. A 3-fold site of N is empty, 1.63 Å from the P. Of the host's other atoms, these have drawn together: Si–Si from 3.05 to 2.56 Å.", "relaxation_energy_eV": {"HSE06": 1.43, "DD-r²SCAN": 1.45, "HISS": 1.5, "r²SCAN": 1.36}, "phonon_energy_meV": {"HSE06": 54, "DD-r²SCAN": 55, "HISS": 56, "r²SCAN": 52}, "Huang_Rhys_factor": {"HSE06": 24.0, "DD-r²SCAN": 24.0, "HISS": 25.0, "r²SCAN": 24.0}}, {"charge": -2, "net_spin_μB": 0, "structure_in_HSE06": "One P lies 0.45 Å from a 4-fold site of Si, with 2 N at 1.75 to 1.77 Å and 1 Si at 2.30 Å. A 3-fold site of N is empty, 1.40 Å from the P.", "relaxation_energy_eV": {"HSE06": 1.29, "DD-r²SCAN": 1.45, "HISS": 1.51, "r²SCAN": 1.28}, "phonon_energy_meV": {"HSE06": 44, "DD-r²SCAN": 46, "HISS": 47, "r²SCAN": 44}, "Huang_Rhys_factor": {"HSE06": 26.0, "DD-r²SCAN": 29.0, "HISS": 29.0, "r²SCAN": 26.0}}], "electron_capture": {"reaction": "P_Si–v_N(-1) + e⁻ → P_Si–v_N(-2)", "centre": "repulsive", "energy_released_eV": {"HSE06": 1.52, "DD-r²SCAN": 2.09, "HISS": 1.82, "r²SCAN": 1.36}, "barrier_on_the_curves_eV": {"HSE06": 0.03, "HISS": 0.05, "r²SCAN": 0.0}, "Marcus's_barrier_eV": {"HSE06": 0.01, "DD-r²SCAN": 0.07, "HISS": 0.02, "r²SCAN": 0.0}, "emitted_light_eV": {"HSE06": 0.24, "DD-r²SCAN": 0.64, "HISS": 0.31, "r²SCAN": 0.08}, "its_width_at_0_K_eV": {"DD-r²SCAN": 0.51}, "absorbed_light_that_frees_the_carrier_eV": {"HSE06": 2.95, "DD-r²SCAN": 3.54, "HISS": 3.32, "r²SCAN": 2.71}, "doubts_on_the_cross_section": "The coupling was taken at a minimum beyond the stretch over which the curves follow one orbital, so it may be another orbital's.", "direct_multiphonon_cross_section_at_300_K_cm²": {"HSE06": 9.7e-17, "DD-r²SCAN": 6.6e-18, "HISS": 7.8e-17, "r²SCAN": 1.5e-16}, "its_range_among_the_hybrids_in_decades": 1.2, "in_HSE06": {"coupling_eV_per_u½Å": 0.079, "coupling_taken_at": "P_Si–v_N(-2)", "Sommerfeld_factor_at_300_K": 0.0019, "coefficient_at_300_K_cm³_per_s": 1.3e-09, "cross_section_cm²": {"150 K": 1.5e-17, "450 K": 2.3e-16}, "its_activation_energy_near_300_K_eV": 0.06}}, "hole_capture": {"reaction": "P_Si–v_N(-2) + h⁺ → P_Si–v_N(-1)", "centre": "attractive", "energy_released_eV": {"HSE06": 4.24, "DD-r²SCAN": 4.86, "HISS": 4.8, "r²SCAN": 3.63}, "barrier_on_the_curves_eV": {"HSE06": "not found, as the level stops moving", "DD-r²SCAN": "not found, as the level stops moving", "HISS": "not found, as the level stops moving", "r²SCAN": "not found, as the level stops moving"}, "Marcus's_barrier_eV": {"HSE06": 1.53, "DD-r²SCAN": 2.01, "HISS": 1.8, "r²SCAN": 1.02}, "emitted_light_eV": {"HSE06": 2.82, "DD-r²SCAN": 3.41, "HISS": 3.3, "r²SCAN": 2.28}, "its_width_at_0_K_eV": {"DD-r²SCAN": 0.49}, "absorbed_light_that_frees_the_carrier_eV": {"HSE06": 5.53, "DD-r²SCAN": 6.31, "HISS": 6.32, "r²SCAN": 4.91}, "no_cross_section": "The curves give none."}, "agreement_between_methods": {"the_level_lies": {"in the gap's upper half": "HSE06, DD-r²SCAN, HISS and r²SCAN"}, "the_electron's_capture_is": {"inverted": "HSE06, DD-r²SCAN, HISS and r²SCAN"}, "the_hole's_capture_is": {"inverted": "HSE06, DD-r²SCAN, HISS and r²SCAN"}, "range_of_λ_among_the_hybrids_as_percent_of_its_mean": 10}, "atoms_in_HSE06": {"orbital_that_takes_the_carrier": "By Löwdin's projections at x = 0.5 and one k-point, which can make like atoms differ, it has 27% on P1 (mostly p), 18% on Si2 (mostly p), 16% on Si1 (mostly p) and 11% on N3 (mostly p), and 2% on the half of the atoms that is furthest from the defect.", "bonds_and_near_distances_that_change_most_Å_from_-1_to_-2": ["N3–P1 1.782 → 2.353", "Si2–P1 2.687 → 2.300", "Si1–P1 2.821 → 2.702", "N3–Si3 1.738 → 1.639", "N3–Si4 1.705 → 1.615", "Si2–Si1 2.560 → 2.646", "Si2–N4 1.805 → 1.848", "N6–Si5 1.729 → 1.701"], "shortest_distances_between_a_vacancy's_neighbours_Å": ["Si–P 2.69 → 2.30 (2.91 in the perfect crystal)", "Si–Si 2.56 → 2.65 (3.05 in the perfect crystal)", "Si–P 2.82 → 2.70 (3.05 in the perfect crystal)"], "columns": "atom | place at x = 0, in Å from the defect's middle | move to x = 1, in Å | moments at x = 0 and 1, in μB | Bader charges likewise", "nearest_atoms": ["P1 | 0.02 -0.45 0.68 | 0.02 -0.07 -0.35 | 0.22 0.00 | 1.86 0.93", "Si1 | -0.14 1.95 -0.80 | -0.03 -0.01 0.04 | 0.17 0.00 | 2.18 2.07", "Si2 | -0.02 -0.30 -2.00 | -0.01 -0.10 0.04 | 0.18 0.00 | 2.14 2.40", "N1 | 1.38 -1.52 0.86 | 0.02 -0.03 -0.08 | 0.01 0.00 | -2.30 -2.30", "N2 | -1.37 -1.51 0.82 | -0.01 0.01 -0.07 | 0.03 0.00 | -2.29 -2.28", "N3 | -0.03 0.36 2.26 | 0.08 0.14 0.18 | 0.04 0.00 | -2.29 -2.27", "Si3 | -0.21 2.09 2.16 | 0.01 0.02 0.07 | 0.02 0.00 | 3.18 3.18", "N4 | -0.04 0.46 -3.64 | -0.01 -0.03 0.03 | 0.00 0.00 | -2.40 -2.39", "Si4 | 0.00 -0.54 3.71 | 0.01 0.06 0.01 | 0.01 0.00 | 3.19 3.19", "N5 | -1.03 2.59 3.64 | 0.00 0.10 0.05 | 0.00 0.00 | -2.39 -2.40", "N6 | -0.02 0.44 5.15 | -0.01 0.01 0.07 | 0.00 0.00 | -2.40 -2.41", "Si5 | 0.00 -0.50 6.60 | -0.01 -0.01 0.03 | 0.00 0.00 | 3.19 3.19"]}, "curves_in_HSE06": {"columns": "x | Q in u½Å | the cell's energy in eV above its own minimum, of P_Si–v_N(-1) | of P_Si–v_N(-2). Brackets mark a point that the curve leaves out, as one charge's electrons are changing their state there or before it, and a dash one that wasn't obtained.", "points": ["-0.70 | -1.88 | 2.676 | 4.638", "-0.56 | -1.52 | 1.462 | 3.315", "-0.41 | -1.11 | 0.639 | 2.335", "-0.29 | -0.78 | 0.277 | 1.825", "0.00 | 0.00 | 0.000 | 1.083", "0.25 | 0.68 | 0.118 | 0.676", "0.50 | 1.35 | 0.390 | 0.342", "0.75 | 2.03 | 0.768 | 0.097", "1.00 | 2.70 | (1.220) | 0.000", "1.31 | 3.54 | (1.720) | 0.186", "1.55 | 4.18 | – | 0.628", "1.79 | 4.84 | – | 1.429", "2.03 | 5.49 | – | 2.633"]}, "host_crystal": {"primitive_cell_Å": ["0.0000 0.0000 -2.9061", "3.8027 -6.5865 0.0000", "-7.6055 0.0000 0.0000"], "supercell_matrix": [[0, 2, 1], [0, 1, -1], [-4, -1, 0]], "nearest_image_Å": 13.2, "means_over_directions_in_r²SCAN": {"optical_permittivity": 4.02, "static_permittivity": 7.75, "mean_longitudinal_optical_phonon_meV": 130}, "masses_of_one_band_and_valley_in_HSE06": {"electron": {"density_of_states": 0.71, "harmonic_mean": 0.47}, "hole": {"density_of_states": 1.0, "harmonic_mean": 0.96}}}, "notes_on_the_results": {"notes_with_values_in_HSE06_unless_they_name_another_method": ["P_Si–v_N(-1) is never the lowest charge (a negative U), by at least 0.02 eV: 0 and -2 are equal at 4.25 eV from the valence band's edge.", "When the lowest P_Si–v_N(-2) was given a hole, it relaxed to a state 0.78 eV above the lowest P_Si–v_N(-1).", "In HSE06, DD-r²SCAN, HISS and r²SCAN the level stops moving along the line before it reaches the valence band. An excited state, which an extended curve may follow, or other motions could still take it there, so this doesn't show that holes are captured slowly.", "In HSE06, HISS and r²SCAN the carrier changes its orbital on the defect between the minima. The curves keep to one orbital, so barriers beyond that change are less sure."]}, "run_times": ["HSE06 relaxation and search for lower electronic states in our DFT code, 4 runs (167 atoms): 17 to 28 s each on one H100.", "HSE06 in our DFT code: both charges' relaxations, the points of both curves, and the searches for lower electronic states (167 atoms): 114 s on one H100.", "HSE06 relaxation of the perfect supercell, and band edges in the primitive cell, in our DFT code (168 atoms): 27 s on one H200.", "HSE06 electron–phonon couplings with the band edges in our DFT code (167 atoms): 107 s on one H100.", "DD-r²SCAN in our DFT code: both charges' relaxations, the points of both curves, and the searches for lower electronic states (167 atoms): 182 s on one H100.", "DD-r²SCAN relaxation of the perfect supercell, and band edges in the primitive cell, in our DFT code (168 atoms): 17 s on one H200.", "HISS in our DFT code: both charges' relaxations, the points of both curves, and the searches for lower electronic states (167 atoms): 241 s on one H100.", "HISS relaxation of the perfect supercell, and band edges in the primitive cell, in our DFT code (168 atoms): 37 s on one H200.", "r²SCAN in our DFT code: both charges' relaxations, the points of both curves, and the searches for lower electronic states (167 atoms): 791 s on 32 vCPUs (Intel Xeon 6975P-C).", "r²SCAN relaxation of the perfect supercell, and band edges in the primitive cell, in our DFT code (168 atoms): 12 s on 32 vCPUs (AMD EPYC)."]}